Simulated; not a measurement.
{"formula": "C15H18N4", "space_group": "P-1", "property": "electric field gradients and quadrupole couplings", "method": {"name": "r²SCAN+rVV10", "program": "dft", "known_error": "In our tests on 74 crystals, 83 quadrupole couplings of various elements lay typically 10% from the measured ones, and within 25% four times in five, though small ones can be far off."}, "notes": ["The gradients are for atoms at rest. Vzz is the tensor's principal value of largest size. A coupling is the size of eQVzz/h, for the isotope's tabulated quadrupole moment Q (Stone, IAEA, INDC(NDS)-0833, 2021). A site's number counts its element's sites in the structure's order.", "Our tests had no ²H, and no ¹⁴N in a molecule. Where water or a CH₃, NH₃ or NH₄ group turns, a measured coupling is an average, and can be far smaller."], "caution": "Some of these results are doubtful; see the notes after them.", "values": {"sites": {"C1": {"Vzz_1e21_V_per_m2": 3.9, "asymmetry": 0.42}, "C2": {"Vzz_1e21_V_per_m2": 3.44, "asymmetry": 0.59}, "C3": {"Vzz_1e21_V_per_m2": 1.58, "asymmetry": 0.77}, "C4": {"Vzz_1e21_V_per_m2": 0.73, "asymmetry": 0.5}, "C5": {"Vzz_1e21_V_per_m2": 2.92, "asymmetry": 0.21}, "C6": {"Vzz_1e21_V_per_m2": 3.95, "asymmetry": 0.21}, "C7": {"Vzz_1e21_V_per_m2": 2.98, "asymmetry": 0.22}, "C8": {"Vzz_1e21_V_per_m2": 3.92, "asymmetry": 0.42}, "C9": {"Vzz_1e21_V_per_m2": 1.85, "asymmetry": 0.28}, "C10": {"Vzz_1e21_V_per_m2": 1.93, "asymmetry": 0.47}, "C11": {"Vzz_1e21_V_per_m2": 1.7, "asymmetry": 0.57}, "C12": {"Vzz_1e21_V_per_m2": 0.68, "asymmetry": 0.54}, "C13": {"Vzz_1e21_V_per_m2": 3.32, "asymmetry": 0.15}, "C14": {"Vzz_1e21_V_per_m2": 3.17, "asymmetry": 0.25}, "C15": {"Vzz_1e21_V_per_m2": -2.64, "asymmetry": 0.85}, "H1": {"Vzz_1e21_V_per_m2": 2.91, "asymmetry": 0.08, "isotope": "2H", "quadrupole_coupling_size_MHz": 0.201, "highest_NQR_line_MHz": 0.155}, "H2": {"Vzz_1e21_V_per_m2": 2.8, "asymmetry": 0.02, "isotope": "2H", "quadrupole_coupling_size_MHz": 0.194, "highest_NQR_line_MHz": 0.146}, "H3": {"Vzz_1e21_V_per_m2": 2.88, "asymmetry": 0.06, "isotope": "2H", "quadrupole_coupling_size_MHz": 0.199, "highest_NQR_line_MHz": 0.152}, "H4": {"Vzz_1e21_V_per_m2": 2.76, "asymmetry": 0.08, "isotope": "2H", "quadrupole_coupling_size_MHz": 0.19, "highest_NQR_line_MHz": 0.147}, "H5": {"Vzz_1e21_V_per_m2": 2.72, "asymmetry": 0.01, "isotope": "2H", "quadrupole_coupling_size_MHz": 0.188, "highest_NQR_line_MHz": 0.142}, "H6": {"Vzz_1e21_V_per_m2": 2.74, "asymmetry": 0.06, "isotope": "2H", "quadrupole_coupling_size_MHz": 0.19, "highest_NQR_line_MHz": 0.145}, "H7": {"Vzz_1e21_V_per_m2": 2.66, "asymmetry": 0.06, "isotope": "2H", "quadrupole_coupling_size_MHz": 0.184, "highest_NQR_line_MHz": 0.14}, "H8": {"Vzz_1e21_V_per_m2": 2.86, "asymmetry": 0.02, "isotope": "2H", "quadrupole_coupling_size_MHz": 0.197, "highest_NQR_line_MHz": 0.149}, "H9": {"Vzz_1e21_V_per_m2": 2.92, "asymmetry": 0.1, "isotope": "2H", "quadrupole_coupling_size_MHz": 0.202, "highest_NQR_line_MHz": 0.156}, "H10": {"Vzz_1e21_V_per_m2": 2.79, "asymmetry": 0.03, "isotope": "2H", "quadrupole_coupling_size_MHz": 0.193, "highest_NQR_line_MHz": 0.146}, "H11": {"Vzz_1e21_V_per_m2": 2.97, "asymmetry": 0.1, "isotope": "2H", "quadrupole_coupling_size_MHz": 0.205, "highest_NQR_line_MHz": 0.159}, "H12": {"Vzz_1e21_V_per_m2": 2.65, "asymmetry": 0.07, "isotope": "2H", "quadrupole_coupling_size_MHz": 0.183, "highest_NQR_line_MHz": 0.14}, "H13": {"Vzz_1e21_V_per_m2": 2.68, "asymmetry": 0.07, "isotope": "2H", "quadrupole_coupling_size_MHz": 0.185, "highest_NQR_line_MHz": 0.142}, "H14": {"Vzz_1e21_V_per_m2": 2.87, "asymmetry": 0.03, "isotope": "2H", "quadrupole_coupling_size_MHz": 0.198, "highest_NQR_line_MHz": 0.15}, "H15": {"Vzz_1e21_V_per_m2": 2.72, "asymmetry": 0.06, "isotope": "2H", "quadrupole_coupling_size_MHz": 0.188, "highest_NQR_line_MHz": 0.144}, "H16": {"Vzz_1e21_V_per_m2": 2.71, "asymmetry": 0.01, "isotope": "2H", "quadrupole_coupling_size_MHz": 0.187, "highest_NQR_line_MHz": 0.141}, "H17": {"Vzz_1e21_V_per_m2": 2.86, "asymmetry": 0.03, "isotope": "2H", "quadrupole_coupling_size_MHz": 0.197, "highest_NQR_line_MHz": 0.149}, "H18": {"Vzz_1e21_V_per_m2": 2.63, "asymmetry": 0.1, "isotope": "2H", "quadrupole_coupling_size_MHz": 0.181, "highest_NQR_line_MHz": 0.141}, "N1": {"Vzz_1e21_V_per_m2": -8.45, "asymmetry": 0.06, "Vzz_axis": "at 57° to its shortest bond (to C)", "isotope": "14N", "quadrupole_coupling_size_MHz": 4.18, "highest_NQR_line_MHz": 3.2}, "N2": {"Vzz_1e21_V_per_m2": -7.98, "asymmetry": 0.05, "Vzz_axis": "at 57° to its shortest bond (to C)", "isotope": "14N", "quadrupole_coupling_size_MHz": 3.94, "highest_NQR_line_MHz": 3.01}, "N3": {"Vzz_1e21_V_per_m2": -8.09, "asymmetry": 0.08, "Vzz_axis": "at 57° to its shortest bond (to C)", "isotope": "14N", "quadrupole_coupling_size_MHz": 4.0, "highest_NQR_line_MHz": 3.08}, "N4": {"Vzz_1e21_V_per_m2": -9.91, "asymmetry": 0.06, "Vzz_axis": "at 90° to its shortest bond (to C)", "isotope": "14N", "quadrupole_coupling_size_MHz": 4.9, "highest_NQR_line_MHz": 3.75}}}, "structure": {"cell": {"a": 7.646, "b": 7.251, "c": 12.85, "alpha": 81.17, "beta": 89.44, "gamma": 65.02}, "sites": [["C", "2i", -0.0147, 0.245, 0.4644], ["C", "2i", 0.0097, 0.2478, 0.6398], ["C", "2i", 0.0629, 0.7593, 0.2567], ["C", "2i", 0.1248, 0.7544, 0.6307], ["C", "2i", 0.1698, 0.3092, 0.132], ["C", "2i", 0.2371, 0.7624, 0.239], ["C", "2i", 0.2389, 0.783, 0.0424], ["C", "2i", 0.2469, 0.2608, 0.5355], ["C", "2i", 0.3286, 0.7637, 0.1414], ["C", "2i", 0.3339, 0.7791, 0.9509], ["C", "2i", 0.3808, 0.2659, 0.948], ["C", "2i", 0.4355, 0.2738, 0.5237], ["C", "2i", 0.5205, 0.7427, 0.1425], ["C", "2i", 0.4731, 0.2225, 0.2382], ["C", "2i", 0.4706, 0.2493, 0.0469], ["H", "2i", 0.0304, 0.2411, 0.8063], ["H", "2i", 0.0274, 0.8519, 0.6825], ["H", "2i", 0.09, 0.8033, 0.0376], ["H", "2i", 0.1161, 0.3365, 0.2095], ["H", "2i", 0.193, 0.5967, 0.6746], ["H", "2i", 0.0905, 0.4496, 0.0751], ["H", "2i", 0.1408, 0.1842, 0.1097], ["H", "2i", 0.2359, 0.8064, 0.608], ["H", "2i", 0.2593, 0.7942, 0.8768], ["H", "2i", 0.3193, 0.7599, 0.3081], ["H", "2i", 0.2343, 0.2802, 0.9434], ["H", "2i", 0.3997, 0.9261, 0.7493], ["H", "2i", 0.5187, 0.3448, 0.2452], ["H", "2i", 0.4523, 0.3237, 0.4415], ["H", "2i", 0.4075, 0.266, 0.7831], ["H", "2i", 0.4446, 0.8765, 0.4483], ["H", "2i", 0.4448, 0.3821, 0.571], ["H", "2i", 0.6258, 0.7793, 0.7005], ["N", "2i", 0.0942, 0.7565, 0.4435], ["N", "2i", 0.1568, 0.2517, 0.4491], ["N", "2i", 0.1815, 0.2578, 0.632], ["N", "2i", 0.3742, 0.259, 0.1364]], "relaxed_in": "r²SCAN+rVV10", "starting_structure": "a measured one from the Crystallography Open Database"}, "ground_state": {"method": "r²SCAN+rVV10", "program": "dft", "energy_above_hull_meV_per_atom": 159, "magnetic_order": "none"}, "notes_on_the_results": {"notes": ["By Löwdin's projections, N1's p orbital along the axis of Vzz holds 1.61 electrons, and the two across it 1.17 each on average; N3's p orbital along the axis of Vzz holds 1.60 electrons, and the two across it 1.18 each on average; N4's p orbital along the axis of Vzz holds 1.60 electrons, and the two across it 1.16 each on average. These counts move charge from anions to cations, so they compare only between sites with like neighbours, and to about 0.03 electron. In our tests such counts followed large changes of a gradient, but not always those of about 10%.", "Where the asymmetry is near 1, Vzz's sign and axis say little.", "The remaining notes are on the crystal's structure and ground state.", "The crystal's relaxation moved far from the starting structure.", "Its volume ends 9% smaller and its cell's b ends 8% shorter than in the measured structure from which it began. The calculation leaves out thermal and zero-point expansion.", "In our tests on crystals of molecules, so narrow a gap in r²SCAN+rVV10 was typically 25 to 40% narrower than HSE06's, which may itself be too narrow."]}, "run_times": {"this_property": ["r²SCAN+rVV10 single point with electric field gradients (74 atoms, 75 k-points): 24 s on 16 vCPUs (Intel Xeon).", "r²SCAN+rVV10 single point (74 atoms, 75 k-points): 53 s on 16 vCPUs (AMD EPYC).", "Together these used 21 vCPU-minutes."]}}